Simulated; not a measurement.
{"formula": "SrHfSi2O7", "space_group": "P2_1/c", "property": "electric field gradients and quadrupole couplings", "method": {"name": "r²SCAN", "program": "dft", "known_error": "In our tests on 74 crystals, 83 quadrupole couplings of various elements lay typically 10% from the measured ones, and within 25% four times in five, though small ones can be far off."}, "notes": ["The gradients are for atoms at rest. Vzz is the tensor's principal value of largest size. A coupling is the size of eQVzz/h, for the isotope's tabulated quadrupole moment Q (Stone, IAEA, INDC(NDS)-0833, 2021). A site's number counts its element's sites in the structure's order.", "Spin–orbit coupling is left out, which can move the gradients at and beside Hf. In our tests it moved some heavy elements' by next to nothing, and Bi's in Bi₂Se₃ by over half.", "The remaining notes are on the crystal's structure and ground state.", "The gap in r²SCAN is typically 20 to 30% too narrow, by our tests."], "caution": "Some of these results are doubtful; see the notes after them.", "values": {"sites": {"Sr": {"Vzz_1e21_V_per_m2": 5.06, "asymmetry": 0.95, "isotope": "87Sr", "quadrupole_coupling_size_MHz": 37.3, "highest_NQR_line_MHz": 5.74}, "Hf": {"Vzz_1e21_V_per_m2": -5.8, "asymmetry": 0.21, "isotope": "177Hf", "quadrupole_coupling_size_MHz": 473, "highest_NQR_line_MHz": 101}, "Si1": {"Vzz_1e21_V_per_m2": 2.4, "asymmetry": 0.82}, "Si2": {"Vzz_1e21_V_per_m2": 2.05, "asymmetry": 0.57}, "O1": {"Vzz_1e21_V_per_m2": 5.18, "asymmetry": 0.18, "Vzz_axis": "towards a neighbouring Si", "isotope": "17O", "quadrupole_coupling_size_MHz": 3.2, "highest_NQR_line_MHz": 0.955}, "O2": {"Vzz_1e21_V_per_m2": 4.12, "asymmetry": 0.57, "Vzz_axis": "towards a neighbouring Si", "isotope": "17O", "quadrupole_coupling_size_MHz": 2.55, "highest_NQR_line_MHz": 0.724}, "O3": {"Vzz_1e21_V_per_m2": 4.88, "asymmetry": 0.4, "Vzz_axis": "towards a neighbouring Si", "isotope": "17O", "quadrupole_coupling_size_MHz": 3.02, "highest_NQR_line_MHz": 0.879}, "O4": {"Vzz_1e21_V_per_m2": 4.81, "asymmetry": 0.51, "Vzz_axis": "towards a neighbouring Si", "isotope": "17O", "quadrupole_coupling_size_MHz": 2.98, "highest_NQR_line_MHz": 0.854}, "O5": {"Vzz_1e21_V_per_m2": 4.98, "asymmetry": 0.55, "Vzz_axis": "towards a neighbouring Si", "isotope": "17O", "quadrupole_coupling_size_MHz": 3.08, "highest_NQR_line_MHz": 0.878}, "O6": {"Vzz_1e21_V_per_m2": 7.48, "asymmetry": 0.51, "Vzz_axis": "along a", "isotope": "17O", "quadrupole_coupling_size_MHz": 4.63, "highest_NQR_line_MHz": 1.33}, "O7": {"Vzz_1e21_V_per_m2": 4.91, "asymmetry": 0.6, "Vzz_axis": "towards a neighbouring Si", "isotope": "17O", "quadrupole_coupling_size_MHz": 3.04, "highest_NQR_line_MHz": 0.859}}}, "structure": {"cell": {"a": 7.765, "b": 8.045, "c": 10.056, "beta": 111.84}, "sites": [["Sr", "4e", 0.2166, 0.0198, 0.2042], ["Hf", "4e", 0.2429, 0.011, 0.7546], ["Si", "4e", 0.1762, 0.712, 0.9598], ["Si", "4e", 0.4349, 0.2476, 0.5426], ["O", "4e", 0.0252, 0.5908, 0.8487], ["O", "4e", 0.134, 0.595, 0.4059], ["O", "4e", 0.1954, 0.7038, 0.1252], ["O", "4e", 0.3093, 0.2283, 0.8755], ["O", "4e", 0.3254, 0.1363, 0.6177], ["O", "4e", 0.3693, 0.6525, 0.939], ["O", "4e", 0.4912, 0.0788, 0.1309]], "relaxed_in": "r²SCAN", "starting_structure": "a calculated one from the Open Quantum Materials Database"}, "ground_state": {"method": "r²SCAN", "program": "dft", "energy_above_hull_meV_per_atom": 0, "magnetic_order": "none"}, "notes_on_the_results": {"notes": ["By Löwdin's projections, O1's p orbital along the axis of Vzz holds 1.62 electrons, and the two across it 1.75 each on average; O5's p orbital along the axis of Vzz holds 1.62 electrons, and the two across it 1.75 each on average; O6's p orbital along the axis of Vzz holds 1.60 electrons, and the two across it 1.79 each on average. These counts move charge from anions to cations, so they compare only between sites with like neighbours, and to about 0.03 electron. In our tests an imbalance of under 0.2 electron followed the gradient poorly.", "Where the asymmetry is near 1, Vzz's sign and axis say little."]}, "run_times": {"this_property": ["r²SCAN single point with electric field gradients (44 atoms, 72 k-points): 23 s on 16 vCPUs (AMD EPYC).", "r²SCAN single point (44 atoms, 72 k-points): 36 s on 16 vCPUs (AMD EPYC).", "Together these used 16 vCPU-minutes."]}}